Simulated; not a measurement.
{"formula": "SrTeO4", "space_group": "I4_1/a", "property": "relaxed structure and formation energy", "method": {"name": "r²SCAN", "program": "our DFT code", "known_error": "On oxides and halides in our tests, it missed measured formation enthalpies by 0.07 eV per atom and volumes by 1% on average. Its competing phases and elements may have used any of our builds. Put on one zero, their energies agreed within 0.13 meV per atom in nine of ten, but about one magnetic run in fifty ended in another state."}, "notes": ["A learned potential took the relaxation's first steps, and DFT finished it. No distortion of lower symmetry was looked for, except any that an order of spins or orbitals brings, so the crystal may be unstable against one.", "The values with spin–orbit coupling rest on a further run, with no atom moved. All the others leave it out. In our tests on six compounds, our DFT code and VASP differed by 0.01 eV per atom on average in the coupling's effect on the formation energy.", "The hull is built from a list of measured and predicted phases of these elements, in the same method. Most of those were relaxed by a learned potential and then loosely by DFT, which in a few left the potential's cell as it was.", "The formation energy is relative to fcc Sr (ferromagnetic in r²SCAN, unlike the real metal; the moments lower that metal by about 8 meV per Sr atom), trigonal Te and O₂ molecules.", "The gap in r²SCAN is typically 20 to 30% too narrow, by our tests."], "values": {"formation_energy_eV_per_atom": -1.914, "energy_above_hull_meV_per_atom": 48, "cohesive_energy_eV_per_atom": 4.49, "band_gap_eV": 3.14, "gap_is_direct": true, "least_direct_gap_eV": 3.14, "density_g_per_cm3": 5.2, "volume_Å3_per_atom": 14.87, "magnetic_order": "none", "formation_energy_with_spin_orbit_eV_per_atom": -1.903, "band_gap_with_spin_orbit_eV": 3.15, "least_direct_gap_with_spin_orbit_eV": 3.15, "dimensions_of_bonding": 3, "is_polar": false, "nearest_neighbours_Å": {"Te–O": 1.83, "Sr–O": 2.58}, "neighbours": {"Sr": "8 O (4 at 2.58 and 4 at 2.60 Å) [SrO₈ triangular dodecahedron]", "Te": "4 O at 1.83 Å [TeO₄ tetrahedron, angles 107 to 115°]", "O": "1 Te at 1.83 Å and 2 Sr at 2.58 and 2.60 Å"}, "lowest_mixture_of_other_formulas": [{"formula": "Sr3Te2O9", "space_group": "P6_3/mmc", "share_of_atoms": 0.778, "formation_energy_eV_per_atom": -2.113, "structure_is_by_analogy": true}, {"formula": "TeO3", "space_group": "R-3c", "share_of_atoms": 0.222, "formation_energy_eV_per_atom": -0.932, "structure_is_from": "the Materials Project"}], "energy_above_that_mixture_meV_per_atom": -63}, "measured": ["Measured on SrTeO4 (Pbcn): volume 15.40 Å³/atom (295 K, diffraction)."], "structure": {"origin_choice": 2, "cell": {"a": 5.467, "c": 11.939}, "sites": [["Sr", "4a", 0, 0.25, 0.125], ["Te", "4b", 0, 0.25, 0.625], ["O", "16f", 0.1509, 0.0128, 0.7075]], "relaxed_in": "r²SCAN", "before_relaxation": {"source": "a calculated one from the Open Quantum Materials Database", "space_group": "I4_1/a", "origin_choice": 2, "cell": {"a": 5.428, "c": 11.876}, "sites": [["Sr", "4a", 0, 0.25, 0.125], ["Te", "4b", 0, 0.25, 0.625], ["O", "16f", 0.1561, 0.0106, 0.7087]]}}, "notes_on_the_results": {"notes": ["Through its 8 O, Sr shares edges with 4 Sr, and corners with 8 Te. Through its 4 O, Te shares corners with 8 Sr.", "The crystal lies 48 meV per atom above another structure of this formula, a measured one (COD 2020520) in space group Pbcn. That structure has a formation energy of −1.962 eV per atom and 15.5 Å³ per atom, and is listed with 24 atoms in its primitive cell. On its own mesh of k-points, that structure's gap is 3.2 eV in r²SCAN.", "No moments survive from a start with parallel spins.", "The band gap is direct, at Γ."]}, "run_times": {"relaxation_and_ground_state": ["The learned potential PET-MAD, first guess at the structure, which DFT may not use (12 atoms): 19 s on 4 vCPUs (AMD EPYC).", "Our DFT code, r²SCAN single point, 3 runs (12 atoms): from 6 s (32 k-points) to 12 s (200 k-points) on 4 vCPUs (AMD EPYC), summing to 28 s.", "Our DFT code, r²SCAN relaxation (12 atoms, 75 k-points, 4 steps): 11 s on 4 vCPUs (AMD EPYC).", "Our DFT code, r²SCAN single point with band energies, 2 runs (12 atoms, 75 k-points): 6 s (bands at 3 k-points) and 12 s (bands at 49 k-points) on 4 vCPUs (AMD EPYC).", "Our DFT code, r²SCAN+SOC single point with band energies (12 atoms, 32 k-points, bands at 8 k-points): 13 s on 4 vCPUs (AMD EPYC).", "Together these used 5.9 vCPU-minutes."]}}